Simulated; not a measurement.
{"formula": "NaCu2NbS4", "space_group": "Ama2", "property": "band gap", "method": {"name": "HSE06, without phonons or spin–orbit coupling, but for the values that name the coupling", "program": "dft", "known_error": "In our tests on nine compounds of Cu with an early transition metal, HSE06 was usually too wide, by 0.3 eV on average, and in two such oxides of Ag it was within 0.25."}, "notes": ["HSE06's band edges were sought on its k-mesh, at points where the ground state's bands lie at or near their edges, and where its own levels pointed to a narrower gap. So a place that symmetry doesn't fix is usually taken from those bands, and is only rough.", "Coordinates of k are in the reciprocal axes of the conventional cell."], "structure": {"cell": {"a": 7.526, "b": 18.361, "c": 5.542}, "sites": [["Na", "4b", 0.25, 0.171, 0], ["Cu", "4a", 0, 0, 0.0813], ["Cu", "4b", 0.25, 0.3971, 0.0673], ["Nb", "4b", 0.25, 0.3896, 0.5653], ["S", "4b", 0.25, 0.2936, 0.3066], ["S", "4b", 0.25, 0.4958, 0.3324], ["S", "8c", 0.0045, 0.3962, 0.8142]], "relaxed_in": "r²SCAN", "starting_structure": "a calculated one from the Materials Project"}, "values": {"band_gap_eV": 2.69, "gap_type": "indirect, but nearly direct", "valence_top_at": "zone-boundary point k = (0, 1, 0)", "conduction_bottom_at": "near k = (0, 0, 0.49)", "least_direct_gap_eV": 2.72, "least_direct_gap_at": "zone-boundary point k = (0, 0.5, 0.5)", "band_gap_with_spin_orbit_eV": 2.68}, "ground_state": {"method": "r²SCAN", "program": "dft", "energy_above_hull_meV_per_atom": 24, "band_gap_eV": 1.92, "magnetic_order": "none"}, "notes_on_the_results": {"notes": ["The gap with spin–orbit coupling is HSE06's, less the 0.01 eV that the coupling takes from the gap in r²SCAN on this structure."]}, "run_times": {"this_property": ["HSE06 single point with band energies (16 atoms, 36 k-points, bands at 6 k-points): 33 s on 16 vCPUs (AMD EPYC).", "r²SCAN+SOC single point with band energies (16 atoms, 24 k-points, with a search for the band edges over many further k-points): 68 s on 16 vCPUs (AMD EPYC).", "Together these used 27 vCPU-minutes.", "Of these, the runs added for a study of the band edges with spin–orbit coupling (methods run: r²SCAN+SOC) used 18 vCPU-minutes.", "A calculation may also rest on runs that weren't added for it."]}}